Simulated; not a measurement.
{"formula": "Tl2HgSnSe4", "space_group": "I-42m", "property": "Pockels effect", "method": {"name": "r²SCAN perturbation theory for χ⁽²⁾, the Raman tensors and the Born charges, and r²SCAN+rVV10 finite displacements for the vibrations at Γ, in a clamped cell at 0 K and at low optical frequency", "program": "The DFT code, with our own scripts for combining those by Veithen, Gonze and Ghosez's formula", "known_error": "In our tests on three crystals whose gaps in r²SCAN are under 1.5 eV, CdSe's r was 0.9 times the measured one, GaAs's 1.4 times, and CuCl's had the wrong sign."}, "notes": ["r is in Voigt's notation, with x, y and z along a, b and c. Symmetry gives the entries that aren't listed, and all change sign in the inverted crystal.", "Each largest value is over all polarisations of the light and directions of the field. The field's sense, which isn't given, is the one that makes r positive, and its parts' signs follow that.", "A field E changes the refractive index n by −n³rE/2.", "A direction in square brackets is a lattice vector's.", "The values leave out spin–orbit coupling.", "The remaining notes are on the crystal's structure and ground state.", "Without spin–orbit coupling, a narrow gap in r²SCAN+rVV10 of a compound of Sb, Te, Hg or Tl can be too wide as well as too narrow."], "structure": {"cell": {"a": 8.029, "c": 6.931}, "sites": [["Tl", "4c", 0, 0.5, 0], ["Hg", "2a", 0, 0, 0], ["Sn", "2b", 0, 0, 0.5], ["Se", "8i", 0.1749, 0.1749, 0.2681]], "relaxed_in": "r²SCAN+rVV10", "starting_structure": "a calculated one from the Materials Project"}, "values": {"largest_r_pm_per_V": 1.09, "largest_n3r_pm_per_V": 28.5, "largest_n3r_over_the_permittivity_along_the_field_pm_per_V": 0.96, "of_the_largest_r": {"light_polarised": "along [110]", "field": "along c", "electrons_part_pm_per_V": -1.07, "ions_part_pm_per_V": 2.16, "clamped_permittivity_along_the_field": 36.0, "vibrations_that_give_most": [{"frequency_cm-1": 25, "part_pm_per_V": 1.81, "kinetic_energy": "61% on Tl, 18% on Se and 13% on Hg"}, {"frequency_cm-1": 98, "part_pm_per_V": 0.27, "kinetic_energy": "47% on Hg, 32% on Se and 21% on Sn"}]}, "of_the_largest_n3r_over_the_permittivity": {"light_polarised": "at θ = 51° from z and φ = 45° from x", "field": "at θ = 66° from z and φ = 45° from x", "refractive_index": 3.049, "r_pm_per_V": 0.83, "electrons_part_pm_per_V": -1.08, "ions_part_pm_per_V": 1.91, "clamped_permittivity_along_the_field": 24.4, "vibrations_that_give_most": [{"frequency_cm-1": 54, "part_pm_per_V": 1.36, "kinetic_energy": "52% on Tl, 26% on Se and 21% on Sn"}, {"frequency_cm-1": 96, "part_pm_per_V": -1.27, "kinetic_energy": "83% on Se and 14% on Sn"}]}, "r_pm_per_V": {"r63": -1.09, "r41": -0.63}, "electrons_parts_pm_per_V": {"r63": 1.07, "r41": 0.92}, "ions_parts_pm_per_V": {"r63": -2.16, "r41": -1.54}, "refractive_indices_for_light_polarised": {"across c": 2.964, "along c": 3.197}}, "ground_state": {"method": "r²SCAN+rVV10", "program": "dft", "energy_above_hull_meV_per_atom": 0, "magnetic_order": "none"}, "notes_on_the_results": {"notes": ["The electrons' response keeps r²SCAN's own gap, which is about 1.0 eV on its k-mesh, though a mesh can miss the band edges. The cell is clamped, as above its acoustic resonances, so the part that a piezoelectric strain adds is left out.", "An assumed error of 0.06 eV/Å² in the force constants could change the largest r by about 0.31 pm/V.", "The product n³r is largest for about the same light and field as r.", "An assumed error of 0.06 eV/Å² in the force constants could change the r in the largest n³r over the permittivity by about 0.36 pm/V.", "The tests that give the known error had no compound of Tl or Hg."]}, "run_times": {"this_property": ["r²SCAN DFPT Raman tensors and χ⁽²⁾ with their ground state (8 atoms, 4×4×4 k-mesh, 6×6×6 k-mesh for the density and further k-points of its own for the field's response): 5.9 min on 16 vCPUs (AMD EPYC).", "r²SCAN+rVV10 finite-difference Γ-point phonons with their ground state, 2 runs (8 atoms): 47 s (5×5×5 k-mesh) and 1.9 min (360 k-points) on 16 vCPUs (AMD EPYC).", "r²SCAN DFPT permittivity and Born charges with their ground state (8 atoms, 5×5×5 k-mesh, 7×7×7 k-mesh for the density and further k-points of its own for the field's response): 2.6 min on 4 vCPUs (Intel Xeon 6975P-C).", "Together these used 2.5 vCPU-hours."]}}